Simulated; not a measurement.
{"formula": "SrRuO3", "space_group": "P2_1/m", "property": "infrared spectrum", "method": {"name": "r²SCAN, from the harmonic vibrations at Γ and the Born charges, with those charges from Berry phases, and with the electronic permittivity in HSE06", "program": "dft", "known_error": "In our tests of r²SCAN on 200 measured infrared and Raman lines of 41 crystals, half of the frequencies were within 1.6% and nine in ten within 7%, soft ones worst, but no intensity was compared with a measurement; none of those tests was on a magnet."}, "notes": ["In our tests HSE06's electronic permittivity was 5% below the measured one in MnO, and 7 to 25% below PBEsol+U's in four oxides.", "By symmetry, the optical modes are 10Ag + 5Bg, seen in Raman spectra alone; and 4Au + 8Bu, seen in infrared spectra alone.", "Only a few kinds of bond are examined in naming a mode's motion, so it may also stretch others.", "The lines are at their harmonic, transverse frequencies. Stability away from Γ wasn't calculated. Intensities are areas, averaged over directions and for a mole of the formula as it's written. A relative one has the largest as 100, and is null where symmetry forbids the line. Brackets give the direction of the field that is absorbed. Only the main shares of the kinetic energy are given.", "The remaining notes are on the crystal's structure and ground state.", "r²SCAN can choose the wrong magnetic order, or give one to a crystal that really has none."], "caution": "The crystal's structure or ground state is in some doubt; see the notes after the results.", "structure": {"cell": {"a": 6.19, "b": 3.241, "c": 6.656, "beta": 101.65}, "sites": [["Sr", "2e", 0.1771, 0.25, 0.2772], ["Ru", "2e", 0.6689, 0.25, 0.1635], ["O", "2e", 0.1388, 0.25, 0.8735], ["O", "2e", 0.5487, 0.25, 0.8483], ["O", "2e", 0.7573, 0.25, 0.4417]], "relaxed_in": "r²SCAN", "starting_structure": "a calculated one from the Alexandria database"}, "values": {"infrared_active_lines": 12, "strongest_line_cm-1": 430, "its_intensity_km_per_mol": 1270, "total_intensity_km_per_mol": 3597, "highest_polar_longitudinal_frequency_cm-1": 842, "lines": [{"frequency_cm-1": 106, "symmetry": "Ag", "relative_intensity": null, "raman_active": true, "kinetic_energy": "Ru 42%, Sr 29%, O 29%"}, {"frequency_cm-1": 111, "symmetry": "Ag", "relative_intensity": null, "raman_active": true, "kinetic_energy": "Sr 83%"}, {"frequency_cm-1": 112, "symmetry": "Bg", "relative_intensity": null, "raman_active": true, "kinetic_energy": "Sr 93%"}, {"frequency_cm-1": 121, "symmetry": "Bu (⊥ b)", "relative_intensity": 8, "raman_active": false, "kinetic_energy": "O 76%, Sr 23%"}, {"frequency_cm-1": 132, "symmetry": "Au (∥ b)", "relative_intensity": 0, "raman_active": false, "kinetic_energy": "Sr 56%, Ru 38%"}, {"frequency_cm-1": 158, "symmetry": "Bg", "relative_intensity": null, "raman_active": true, "kinetic_energy": "Ru 85%"}, {"frequency_cm-1": 166, "symmetry": "Ag", "relative_intensity": null, "raman_active": true, "kinetic_energy": "Sr 58%, O 31%"}, {"frequency_cm-1": 175, "symmetry": "Bu (⊥ b)", "relative_intensity": 14, "raman_active": false, "kinetic_energy": "Sr 63%, Ru 25%"}, {"frequency_cm-1": 199, "symmetry": "Bu (⊥ b)", "relative_intensity": 6, "raman_active": false, "kinetic_energy": "Sr 40%, O 31%, Ru 29%"}, {"frequency_cm-1": 234, "symmetry": "Ag", "relative_intensity": null, "raman_active": true, "kinetic_energy": "Ru 54%, O 34%"}, {"frequency_cm-1": 251, "symmetry": "Ag", "relative_intensity": null, "raman_active": true, "kinetic_energy": "O 47%, Ru 36%, Sr 17%"}, {"frequency_cm-1": 310, "symmetry": "Au (∥ b)", "relative_intensity": 19, "raman_active": false, "kinetic_energy": "O 91%"}, {"frequency_cm-1": 314, "symmetry": "Bg", "relative_intensity": null, "raman_active": true, "kinetic_energy": "O 92%"}, {"frequency_cm-1": 345, "symmetry": "Bu (⊥ b)", "relative_intensity": 3, "raman_active": false, "kinetic_energy": "O 95%"}, {"frequency_cm-1": 366, "symmetry": "Ag", "relative_intensity": null, "raman_active": true, "kinetic_energy": "O 82%, Ru 16%"}, {"frequency_cm-1": 430, "symmetry": "Au (∥ b)", "relative_intensity": 100, "raman_active": false, "kinetic_energy": "O 83%, Ru 17%", "motion": "stretches Ru–O"}, {"frequency_cm-1": 464, "symmetry": "Ag", "relative_intensity": null, "raman_active": true, "kinetic_energy": "O 96%", "motion": "stretches Ru–O"}, {"frequency_cm-1": 469, "symmetry": "Bu (⊥ b)", "relative_intensity": 40, "raman_active": false, "kinetic_energy": "O 83%, Ru 17%", "motion": "stretches Ru–O"}, {"frequency_cm-1": 472, "symmetry": "Bg", "relative_intensity": null, "raman_active": true, "kinetic_energy": "O 93%", "motion": "stretches Ru–O"}, {"frequency_cm-1": 484, "symmetry": "Bu (⊥ b)", "relative_intensity": 21, "raman_active": false, "kinetic_energy": "O 76%, Ru 24%", "motion": "stretches Ru–O"}, {"frequency_cm-1": 484, "symmetry": "Ag", "relative_intensity": null, "raman_active": true, "kinetic_energy": "O 92%", "motion": "stretches Ru–O"}, {"frequency_cm-1": 490, "symmetry": "Bg", "relative_intensity": null, "raman_active": true, "kinetic_energy": "O 98%", "motion": "stretches Ru–O"}, {"frequency_cm-1": 494, "symmetry": "Au (∥ b)", "relative_intensity": 0, "raman_active": false, "kinetic_energy": "O 100%", "motion": "stretches Ru–O"}, {"frequency_cm-1": 544, "symmetry": "Ag", "relative_intensity": null, "raman_active": true, "kinetic_energy": "O 92%", "motion": "stretches Ru–O"}, {"frequency_cm-1": 550, "symmetry": "Bu (⊥ b)", "relative_intensity": 12, "raman_active": false, "kinetic_energy": "O 94%", "motion": "stretches Ru–O"}, {"frequency_cm-1": 754, "symmetry": "Bu (⊥ b)", "relative_intensity": 60, "raman_active": false, "kinetic_energy": "O 92%", "motion": "stretches Ru–O"}, {"frequency_cm-1": 781, "symmetry": "Ag", "relative_intensity": null, "raman_active": true, "kinetic_energy": "O 90%", "motion": "stretches Ru–O"}]}, "ground_state": {"method": "r²SCAN", "program": "dft", "energy_above_hull_meV_per_atom": 67, "magnetic_order": "antiferromagnetic"}, "notes_on_the_results": {"notes": ["The Born charges, as means over directions and each element's atoms, are 2.88 for Sr, 3.47 for Ru and −2.12 for O. A line's dipole needn't follow from the mean Born charges, since their principal values run from 1.33 to 5.01 for Ru and from −3.65 to −0.89 for O.", "The remaining notes are on the crystal's structure and ground state.", "The crystal lies 67 meV per atom above another structure of this formula, one from the Materials Project in space group Pnma.", "Without a U, the gap in r²SCAN of a compound with moments on an open d shell can be several times too narrow.", "The ground state leaves out spin–orbit coupling, which is strong on Ru, and can change or remove the moments, and with them the order and any gap."]}, "run_times": {"this_property": ["r²SCAN finite-difference Γ-point phonons with their ground state (20 atoms, 96 k-points, spin-polarised): 9.4 min on 16 vCPUs (AMD EPYC).", "r²SCAN single point with Berry-phase polarisation, 21 runs (20 atoms, 216 k-points, spin-polarised): 17 to 78 s each on 16 vCPUs, summing to 13 min.", "HSE06 single point (20 atoms, 40 k-points, spin-polarised): 51 s on 16 vCPUs (AMD EPYC).", "HSE06 DFPT permittivity and Born charges with their ground state (20 atoms, 40 k-points, further k-points of its own for the field's response, spin-polarised): 8.0 min on 32 vCPUs (Intel Xeon).", "Together these used 11 vCPU-hours."]}}